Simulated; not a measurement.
{"formula": "Mg3InSn", "space_group": "P2_1/m", "property": "plasma frequency and Fermi velocity", "method": {"name": "r²SCAN", "program": "The DFT code and BoltzTraP2 26.3.1", "known_error": "In our tests on 28 metals, its plasma frequencies missed the measured ones by 13% in the median and were mostly too high, most of all in the magnets Fe and FeSn, at 1.7 and 2.6 times the measured."}, "notes": ["BoltzTraP2 interpolated the bands from 5174 irreducible k-points. The sums over the Fermi surface are at 300 K, without spin–orbit coupling. The plasma frequency is Drude's, unscreened. All electrons are taken to have one mean free path λ, which isn't calculated. Correlations that make electrons heavier are left out."], "structure": {"cell": {"a": 5.14, "b": 5.444, "c": 8.71, "beta": 106.29}, "sites": [["Mg", "2e", 0.0521, 0.25, 0.2937], ["Mg", "2e", 0.6591, 0.25, 0.4973], ["Mg", "2e", 0.8506, 0.25, 0.894], ["In", "2e", 0.2393, 0.25, 0.6705], ["Sn", "2e", 0.4577, 0.25, 0.11]], "relaxed_in": "r²SCAN", "starting_structure": "a calculated one from the Alexandria database"}, "values": {"plasma_frequency_eV": 5.86, "rms_fermi_velocity_1e5_m_per_s": 9.17, "resistivity_times_mean_free_path_1e-16_ohm_m2": 14.2, "lowest_plasma_frequency_eV": 4.52, "highest_plasma_frequency_eV": 6.5, "resistivity_times_mean_free_path_along_best_axis_1e-16_ohm_m2": 11.7, "resistivity_times_mean_free_path_along_worst_axis_1e-16_ohm_m2": 20.4}, "ground_state": {"method": "r²SCAN", "program": "dft", "energy_above_hull_meV_per_atom": 149, "magnetic_order": "none"}, "notes_on_the_results": {"notes": ["The plasma frequency is 6.50 eV along b, 6.36 at 5° from the normal to the ab plane and 4.52 at 5° from a, with a root mean square of 5.86. On their own k-mesh, these sums have 0.37 states per eV and atom at the Fermi level.", "The resistivity times λ is 11.7 × 10⁻¹⁶ Ω m² along b, 13.1 at 6° from the normal to the ab plane and 20.4 at 6° from a, with a harmonic mean of 14.2."]}, "run_times": {"this_property": ["r²SCAN single point with band energies, 11 runs (10 atoms, 216 k-points): from 13 s (bands at 320 k-points) to 75 s (bands at 1,725 k-points) on 16 vCPUs, summing to 6.3 min.", "BoltzTraP2, band interpolation and Boltzmann transport, 4 runs (10 atoms): from 9 s (6 bands, 98 irreducible k-points) to 21 s (7 bands, 1,809 irreducible k-points) on 4 vCPUs (AMD EPYC), summing to 52 s.", "BoltzTraP2, band interpolation and Boltzmann transport (10 atoms, 7 bands, 5,174 irreducible k-points): 69 s on 32 vCPUs (AMD EPYC).", "Together these used 2.4 vCPU-hours."]}}